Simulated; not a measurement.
{"formula": "RbSi", "space_group": "P-43n", "property": "spin–orbit splittings at the band edges", "method": {"name": "r²SCAN with spin–orbit coupling", "program": "dft", "known_error": "In our tests on 11 semiconductors with no atom heavier than tellurium, r²SCAN's split-off energies were typically 5% under the measured ones (in Carrier and Wei, arXiv:cond-mat/0403409), while its gaps are usually too narrow, and its spin splittings have had only one test against measurement (Sakano et al., arXiv:1205.3005)."}, "notes": ["The bands, and so the gap, were made self-consistent with spin–orbit coupling, with no atom moved.", "The remaining notes are on the crystal's structure and ground state.", "The gap in r²SCAN is typically 20 to 30% too narrow, by our tests."], "structure": {"cell": {"a": 13.097}, "sites": [["Rb", "8e", 0.1668, 0.1668, 0.1668], ["Rb", "24i", 0.0648, 0.1407, 0.6637], ["Si", "8e", 0.4348, 0.4348, 0.4348], ["Si", "24i", 0.0602, 0.4295, 0.6856]], "relaxed_in": "r²SCAN", "starting_structure": "a measured one from the Crystallography Open Database"}, "values": {"r²SCAN_gap_without_the_coupling_eV": 1.7, "r²SCAN_gap_with_the_coupling_eV": 1.7, "valence_top_at": "M", "conduction_bottom_at": "X", "valence_spin_splitting_meV": 0, "valence_spin_splitting_coefficient_α_eV_Å": "under 0.05", "conduction_spin_splitting_meV": 0}, "ground_state": {"method": "r²SCAN", "program": "dft", "energy_above_hull_meV_per_atom": 0, "magnetic_order": "none"}, "notes_on_the_results": {"notes": ["Without the coupling, neither edge is a threefold level that lies clear of the other bands, so no split-off energy is given.", "Spins at the valence edge: the band's two branches lie within 1 meV of each other. Near M they have no splitting that is linear in k, or one with a coefficient under 0.05 eV Å.", "Spins at the conduction edge: the band's two branches lie within 1 meV of each other. At X the level is fourfold, or nearly, so no one linear coefficient describes it."]}, "run_times": {"this_property": ["r²SCAN+SOC single point with band energies (64 atoms, 4 k-points, with a search for the band edges over many further k-points): 11 min on 16 vCPUs (AMD EPYC)."]}}